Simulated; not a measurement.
{"series": "A radical breaks one of a surface atom's bonds (the etchant: Cl; the atom's end groups: F₂; the atom's bonds to the solid: 2; the atom that the radical attacks: the reacting one; the earlier steps: 1 × F₂; the kind of bond: one to the solid)", "what_changes": "the surface and its site", "about": "These values are gathered from the members' own records, and the series may have further members that aren't given here. A pair of members is compared in the methods that have both. The methods disagree on it if two put it in opposite orders, each by more than any stated margin, and it's otherwise too close to tell if one is within that margin. Signs are counted likewise. A percentage is null where the mean size is within the margin. Agreement between methods doesn't show that they're right.", "quantities": [{"quantity": "the largest rise on the whole way from the reactants to the products, any desorption included, in eV", "methods_and_checks": [{"for": ["Ge(100)-(2×1), with one F on each dimer atom; site 1; (*Ge)₂GeF₂; bond to *Ge (a back bond)", "Ge(110), with one F on each top Ge atom; site 1; (*Ge)(*GeF)GeF₂; bond to *GeF (a chain bond)", "Si(110), with one F on each top Si atom; site 1; (*Si)(*SiF)SiF₂; bond to *SiF (a chain bond)"], "about": "Plane-wave PAW DFT on slabs in the DFT code, with no zero-point terms. A learned potential proposed the structures, r²SCAN+rVV10 converged them, and any other method is a single point on those. For five abstractions of H from silanes and germane by H or Br atoms in the gas, whose measured activation energies are 0.03 to 0.22 eV, r²SCAN+rVV10 and HSE06-D3(BJ) gave no barrier, and CCSD(T) on r²SCAN+rVV10's paths was 67% too low, so all missed our mark. The highest step of one atom's removal didn't predict the measured activation energies of eight whole etches of Si and SiO₂, and missed our mark. Three of those, all by halogens or their atoms, had a stage for which no path to a stable product was found, and the other five were off by 0.8 eV on average (about 80%). RPBE has no dispersion term, so can put a state that dispersion binds, as it does a large adsorbed molecule, far too high. The methods' agreement is therefore also counted without it."}, {"for": ["Ge(111), with one F on each top Ge atom; site 1; (*Ge)₂GeF₂; bond to *Ge (a back bond)", "Si(100)-(2×1), with one F on each dimer atom; site 1; (*Si)₂SiF₂; bond to *Si (a back bond)", "Si(111), with one F on each top Si atom; site 1; (*Si)₂SiF₂; bond to *Si (a back bond)"], "about": "Plane-wave PAW DFT on slabs in the DFT code, with no zero-point terms. A learned potential proposed the structures, r²SCAN+rVV10 converged them, and any other method is a single point on those. For five abstractions of H from silanes and germane by H or Br atoms in the gas, whose measured activation energies are 0.03 to 0.22 eV, r²SCAN+rVV10 and HSE06-D3(BJ) gave no barrier, and CCSD(T) on r²SCAN+rVV10's paths was 67% too low, so all missed our mark. The highest step of one atom's removal didn't predict the measured activation energies of eight whole etches of Si and SiO₂, and missed our mark. Three of those, all by halogens or their atoms, had a stage for which no path to a stable product was found, and the other five were off by 0.8 eV on average (about 80%). RPBE has no dispersion term, so can put a state that dispersion binds, as it does a large adsorbed molecule, far too high. The methods' agreement is therefore also counted without it. A value “on a cluster” is a hybrid's on the slab, corrected to the named method on a cluster that is cut from it, and so isn't independent of that hybrid's."}], "members": [{"member": "Ge(100)-(2×1), with one F on each dimer atom; site 1; (*Ge)₂GeF₂; bond to *Ge (a back bond)", "note": "No saddle was found. Its own record lists a doubt. One of its states has partly filled levels, and so no true spin state. Its path was found by leading the etchant in along one line, and a free one may react elsewhere first.", "r²SCAN+rVV10": 0.0}, {"member": "Ge(110), with one F on each top Ge atom; site 1; (*Ge)(*GeF)GeF₂; bond to *GeF (a chain bond)", "note": "No saddle was found. Its own record lists a doubt. Earlier steps pressed their atoms into a tight place, and the value includes the relief of any strain there.", "r²SCAN+rVV10": 0.0}, {"member": "Ge(111), with one F on each top Ge atom; site 1; (*Ge)₂GeF₂; bond to *Ge (a back bond)", "note": "No saddle was found. Its own record lists a doubt. In the surface before the step F74 lies 1.8 Å under Ge46, where it may not get directly from the gas. Its path was found by leading the etchant in along one line, and a free one may react elsewhere first.", "r²SCAN+rVV10": 0.0}, {"member": "Si(100)-(2×1), with one F on each dimer atom; site 1; (*Si)₂SiF₂; bond to *Si (a back bond)", "note": "No saddle was found. Its own record lists a doubt. A search for the etchant's first reaction there has a record of its own. Its path was found by leading the etchant in along one line, and a free one may react elsewhere first.", "r²SCAN+rVV10": 0.0}, {"member": "Si(110), with one F on each top Si atom; site 1; (*Si)(*SiF)SiF₂; bond to *SiF (a chain bond)", "note": "No path was found. Earlier steps pressed their atoms into a tight place, and the value includes the relief of any strain there."}, {"member": "Si(111), with one F on each top Si atom; site 1; (*Si)₂SiF₂; bond to *Si (a back bond)", "note": "No saddle was found. Its own record lists a doubt. In the surface before the step F74 lies 1.7 Å under Si46, where it may not get directly from the gas. Its path was found by leading the etchant in along one line, and a free one may react elsewhere first.", "r²SCAN+rVV10": 0.0}]}, {"quantity": "the reaction energy, in eV", "methods_and_checks": [{"for": ["Ge(100)-(2×1), with one F on each dimer atom; site 1; (*Ge)₂GeF₂; bond to *Ge (a back bond)", "Ge(110), with one F on each top Ge atom; site 1; (*Ge)(*GeF)GeF₂; bond to *GeF (a chain bond)", "Si(110), with one F on each top Si atom; site 1; (*Si)(*SiF)SiF₂; bond to *SiF (a chain bond)"], "about": "Plane-wave PAW DFT on slabs in the DFT code, with no zero-point terms. A learned potential proposed the structures, r²SCAN+rVV10 converged them, and any other method is a single point on those. For five abstractions of H from silanes and germane by H or Br atoms in the gas, whose measured activation energies are 0.03 to 0.22 eV, r²SCAN+rVV10 and HSE06-D3(BJ) gave no barrier, and CCSD(T) on r²SCAN+rVV10's paths was 67% too low, so all missed our mark. The highest step of one atom's removal didn't predict the measured activation energies of eight whole etches of Si and SiO₂, and missed our mark. Three of those, all by halogens or their atoms, had a stage for which no path to a stable product was found, and the other five were off by 0.8 eV on average (about 80%). RPBE has no dispersion term, so can put a state that dispersion binds, as it does a large adsorbed molecule, far too high. The methods' agreement is therefore also counted without it."}, {"for": ["Ge(111), with one F on each top Ge atom; site 1; (*Ge)₂GeF₂; bond to *Ge (a back bond)", "Si(100)-(2×1), with one F on each dimer atom; site 1; (*Si)₂SiF₂; bond to *Si (a back bond)", "Si(111), with one F on each top Si atom; site 1; (*Si)₂SiF₂; bond to *Si (a back bond)"], "about": "Plane-wave PAW DFT on slabs in the DFT code, with no zero-point terms. A learned potential proposed the structures, r²SCAN+rVV10 converged them, and any other method is a single point on those. For five abstractions of H from silanes and germane by H or Br atoms in the gas, whose measured activation energies are 0.03 to 0.22 eV, r²SCAN+rVV10 and HSE06-D3(BJ) gave no barrier, and CCSD(T) on r²SCAN+rVV10's paths was 67% too low, so all missed our mark. The highest step of one atom's removal didn't predict the measured activation energies of eight whole etches of Si and SiO₂, and missed our mark. Three of those, all by halogens or their atoms, had a stage for which no path to a stable product was found, and the other five were off by 0.8 eV on average (about 80%). RPBE has no dispersion term, so can put a state that dispersion binds, as it does a large adsorbed molecule, far too high. The methods' agreement is therefore also counted without it. A value “on a cluster” is a hybrid's on the slab, corrected to the named method on a cluster that is cut from it, and so isn't independent of that hybrid's."}], "members": [{"member": "Ge(100)-(2×1), with one F on each dimer atom; site 1; (*Ge)₂GeF₂; bond to *Ge (a back bond)", "note": "Its own record lists a doubt. One of its states has partly filled levels, and so no true spin state. It's to the lowest product found. The path's own is -1.78 eV in r²SCAN+rVV10.", "r²SCAN+rVV10": -1.86, "HSE06-D3(BJ)": -1.61, "rev-vdW-DF2": -2.04, "RPBE": -1.65}, {"member": "Ge(110), with one F on each top Ge atom; site 1; (*Ge)(*GeF)GeF₂; bond to *GeF (a chain bond)", "note": "Its own record lists a doubt. Earlier steps pressed their atoms into a tight place, and the value includes the relief of any strain there.", "r²SCAN+rVV10": -1.96, "HSE06-D3(BJ)": -1.8, "rev-vdW-DF2": -1.94, "RPBE": -1.31}, {"member": "Ge(111), with one F on each top Ge atom; site 1; (*Ge)₂GeF₂; bond to *Ge (a back bond)", "note": "Its own record lists a doubt. In the surface before the step F74 lies 1.8 Å under Ge46, where it may not get directly from the gas.", "r²SCAN+rVV10": -2.03, "HSE06-D3(BJ)": -1.9, "rev-vdW-DF2": -2.05, "RPBE": -1.76, "ωB97M-V on a cluster": -1.93}, {"member": "Si(100)-(2×1), with one F on each dimer atom; site 1; (*Si)₂SiF₂; bond to *Si (a back bond)", "note": "Its own record lists a doubt. A search for the etchant's first reaction there has a record of its own.", "r²SCAN+rVV10": -2.13, "CCSD(T) on a cluster": -1.92, "HSE06-D3(BJ)": -2.03, "rev-vdW-DF2": -2.04, "RPBE": -1.56, "ωB97M-V on a cluster": -2.05}, {"member": "Si(110), with one F on each top Si atom; site 1; (*Si)(*SiF)SiF₂; bond to *SiF (a chain bond)", "note": "Its own record lists a doubt. Earlier steps pressed their atoms into a tight place, and the value includes the relief of any strain there.", "r²SCAN+rVV10": -1.88, "HSE06-D3(BJ)": -1.79, "rev-vdW-DF2": -1.76, "RPBE": -1.11}, {"member": "Si(111), with one F on each top Si atom; site 1; (*Si)₂SiF₂; bond to *Si (a back bond)", "note": "Its own record lists a doubt. In the surface before the step F74 lies 1.7 Å under Si46, where it may not get directly from the gas.", "r²SCAN+rVV10": -2.39, "CCSD(T) on a cluster": -2.15, "HSE06-D3(BJ)": -2.26, "rev-vdW-DF2": -2.27, "RPBE": -1.96, "ωB97M-V on a cluster": -2.26}], "agreement": {"margin": 0.03, "all methods but RPBE and ωB97M-V on a cluster and CCSD(T) on a cluster": {"on_each_member's_sign": {"agree": 6, "disagree": 0}, "on_each_pair's_order": {"agree": 9, "disagree": 2, "too_close_to_tell": 4}}, "all methods": {"on_each_member's_sign": {"agree": 6, "disagree": 0}, "on_each_pair's_order": {"agree": 9, "disagree": 4, "too_close_to_tell": 2}}, "HSE06-D3(BJ) against r²SCAN+rVV10": {"on_each_member's_sign": {"agree": 6, "disagree": 0}, "on_each_pair's_order": {"agree": 13, "disagree": 0, "too_close_to_tell": 2}, "mean_difference": 0.143, "mean_absolute_difference_as_percent_of_the_mean_size": 7.0, "mean_absolute_difference_in_changes_between_members_as_percent_of_their_mean_size": 28.2}, "rev-vdW-DF2 against r²SCAN+rVV10": {"on_each_member's_sign": {"agree": 6, "disagree": 0}, "on_each_pair's_order": {"agree": 10, "disagree": 1, "too_close_to_tell": 4}, "mean_difference": 0.025, "mean_absolute_difference_as_percent_of_the_mean_size": 4.5, "mean_absolute_difference_in_changes_between_members_as_percent_of_their_mean_size": 57.3}, "RPBE against r²SCAN+rVV10": {"on_each_member's_sign": {"agree": 6, "disagree": 0}, "on_each_pair's_order": {"agree": 11, "disagree": 3, "too_close_to_tell": 1}, "mean_difference": 0.483, "mean_absolute_difference_as_percent_of_the_mean_size": 23.7, "mean_absolute_difference_in_changes_between_members_as_percent_of_their_mean_size": 117.6}, "ωB97M-V on a cluster against r²SCAN+rVV10": {"on_each_member's_sign": {"agree": 3, "disagree": 0}, "on_each_pair's_order": {"agree": 3, "disagree": 0}, "mean_difference": 0.103, "mean_absolute_difference_as_percent_of_the_mean_size": 4.7, "mean_absolute_difference_in_changes_between_members_as_percent_of_their_mean_size": 13.9}, "CCSD(T) on a cluster against r²SCAN+rVV10": {"on_each_member's_sign": {"agree": 2, "disagree": 0}, "on_each_pair's_order": {"agree": 1, "disagree": 0}, "mean_difference": 0.225, "mean_absolute_difference_as_percent_of_the_mean_size": 10.0, "mean_absolute_difference_in_changes_between_members_as_percent_of_their_mean_size": 11.5}}}]}